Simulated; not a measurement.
{"formula": "Ba8SnGe2", "space_group": "C2/m", "property": "Mössbauer parameters", "of": {"nucleus": "119Sn"}, "method": {"name": "r²SCAN", "program": "dft", "known_error": "These runs use the DFT code's usual PAW data, as the ground state did."}, "notes": ["The parameters are for atoms at rest. Velocities are for the γ ray of 23.87 keV. The splitting has the sign of eQVzz, for the excited level's tabulated quadrupole moment Q of −132 mb (Stone, IAEA, INDC(NDS)-0833, 2021).", "The hyperfine field rests on the calculated magnetic order, leaves out its orbital and dipolar parts, and isn't given as a value. At Sb in Pd₂MnSb it was 15% too large (Phys. Rev. C 13, OSTI 7362589).", "The isomer shift is against CaSnO₃ or SnO₂, from the density at the nucleus by a straight line that is fitted to the measured shifts of 27 sites. How well it ranks similar crystals hasn't been tested.", "Spin–orbit coupling is left out, which can move the gradients at and beside Sn. In our tests it moved some heavy elements' by next to nothing, and Bi's in Bi₂Se₃ by over half.", "The gradients are those of the magnetic state, whose order, uneven filling of the orbitals or slight distortion can give a site a gradient or an asymmetry that the structure's symmetry forbids."], "caution": "The crystal's structure or ground state is in some doubt; see the notes after the results.", "values": {"sites": {"Sn": {"isomer_shift_mm_per_s": 2.02, "quadrupole_splitting_mm_per_s": -0.55, "Vzz_1e21_V_per_m2": 6.62, "asymmetry": 0.03, "Vzz_axis": "at 88° to its shortest bond (to Ba)", "contact_hyperfine_field_T": null}}}, "structure": {"cell": {"a": 21.343, "b": 5.752, "c": 8.117, "beta": 102.49}, "sites": [["Ba", "4i", 0.0915, 0, 0.436], ["Ba", "4i", 0.1686, 0, 0.9572], ["Ba", "4i", 0.2918, 0, 0.669], ["Ba", "4i", 0.4588, 0, 0.207], ["Sn", "2a", 0, 0, 0], ["Ge", "4i", 0.3032, 0, 0.2734]], "relaxed_in": "r²SCAN", "starting_structure": "a calculated one from the Alexandria database"}, "ground_state": {"method": "r²SCAN", "program": "dft", "energy_above_hull_meV_per_atom": null, "magnetic_order": "antiferromagnetic"}, "notes_on_the_results": {"notes": ["At Sn the calculation gives a contact hyperfine field of size 10.2 T.", "The remaining notes are on the crystal's structure and ground state.", "DFT often gives a metal weak moments that the real one lacks, so this one's may not be real.", "We don't give the energy above the hull, which is in doubt."]}, "run_times": {"this_property": ["r²SCAN single point with electric field gradients (22 atoms, 192 k-points, spin-polarised): 95 s on 16 vCPUs (Intel Xeon).", "r²SCAN single point with electric field gradients on a coarser k-mesh as a check (22 atoms, 100 k-points, spin-polarised): 92 s on 16 vCPUs (Intel Xeon).", "Together these used 50 vCPU-minutes."]}}